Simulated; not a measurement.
{"formula": "C14H6N4O7", "space_group": "P2_1", "property": "band gap", "method": {"name": "HSE06, without phonons or spin–orbit coupling, but for the values that name the coupling", "program": "dft", "known_error": ""}, "notes": ["Coordinates of k are in the reciprocal axes of the conventional cell."], "values": {"band_gap_eV": 2.5, "gap_type": "direct", "valence_top_at": "Γ", "conduction_bottom_at": "Γ", "least_direct_gap_eV": 2.5, "band_gap_with_spin_orbit_eV": 2.5}, "structure": {"cell": {"a": 8.636, "b": 7.371, "c": 10.409, "beta": 99.28}, "sites": [["C", "2a", 0.0047, 0, 0.2635], ["C", "2a", 0.0109, 0.3487, 0.6575], ["C", "2a", 0.0794, 0.6625, 0.9575], ["C", "2a", 0.0956, 0.8228, 0.4555], ["C", "2a", 0.1119, 0.5306, 0.8522], ["C", "2a", 0.1261, 0.1255, 0.3002], ["C", "2a", 0.2147, 0.9496, 0.4925], ["C", "2a", 0.2224, 0.7512, 0.0355], ["C", "2a", 0.2291, 0.1012, 0.4157], ["C", "2a", 0.285, 0.6876, 0.1614], ["C", "2a", 0.2904, 0.9067, -0.0009], ["C", "2a", 0.4037, 0.7829, 0.2472], ["C", "2a", 0.4027, 1.0098, 0.082], ["C", "2a", 0.4565, 0.9518, 0.2052], ["H", "2a", 0.0868, 0.7044, 0.5156], ["H", "2a", 0.1059, 0.2537, 0.6866], ["H", "2a", 0.1369, 0.2435, 0.2407], ["H", "2a", 0.2965, 0.929, 0.5817], ["H", "2a", 0.3204, 0.2001, 0.447], ["H", "2a", 0.4426, 0.1372, 0.0476], ["O", "2a", 0.0444, 0.1772, 0.0036], ["O", "2a", 0.1229, 0.9054, 0.8039], ["O", "2a", 0.2382, 0.4532, 0.8788], ["O", "2a", 0.3218, 0.0884, 0.8256], ["O", "2a", 0.3478, 0.5366, 0.3342], ["O", "2a", 0.365, 0.4951, 0.61], ["O", "2a", 0.4147, 0.7208, 0.7446], ["N", "2a", 0.2415, 0.9732, 0.8666], ["N", "2a", 0.2526, 0.5352, 0.218], ["N", "2a", 0.4326, 0.5641, 0.71], ["N", "2a", 0.4411, 0.6872, 0.3546]], "relaxed_in": "r²SCAN+rVV10", "starting_structure": "a measured one from the Crystallography Open Database"}, "ground_state": {"method": "r²SCAN+rVV10", "program": "dft", "energy_above_hull_meV_per_atom": 572, "band_gap_eV": 1.7, "magnetic_order": "none"}, "notes_on_the_results": {"notes": ["The valence bands are as high at the zone-boundary point k = (0.5, 0, −0.5), to within 0.01 eV.", "Spin–orbit coupling doesn't change the gap in r²SCAN on this structure, and so is taken not to change HSE06's.", "The remaining notes are on the crystal's structure and ground state.", "Its volume ends 6% smaller than in the measured structure from which it began. The calculation leaves out thermal and zero-point expansion."]}, "run_times": {"this_property": ["HSE06 single point with band energies (62 atoms, 18 k-points, bands at 6 k-points): 56 s on 32 vCPUs (Intel Xeon).", "r²SCAN single point, 2 runs (62 atoms): 10 s (18 k-points) and 23 s (60 k-points) on 16 vCPUs (AMD EPYC).", "r²SCAN single point with band energies, 3 runs (62 atoms, 18 k-points): from 11 s (bands at 10 k-points) to 37 s (bands at 44 k-points) on 16 vCPUs, summing to 63 s.", "r²SCAN+SOC single point with band energies (62 atoms, 18 k-points, with a search for the band edges over many further k-points): 6.3 min on 16 vCPUs (Intel Xeon).", "Together these used 2.6 vCPU-hours.", "Of these, the runs added for a study of the band edges with spin–orbit coupling (methods run: r²SCAN, r²SCAN+SOC) used 2.1 vCPU-hours.", "A calculation may also rest on runs that weren't added for it."]}}